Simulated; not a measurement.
{"formula": "PaNiAs", "space_group": "P-6m2", "property": "relaxed structure and formation energy", "method": {"name": "r²SCAN", "program": "dft", "known_error": "On compounds of Pa to Cm in our tests, with or without rVV10, it missed over 50 measured formation enthalpies by 0.07 to 0.08 eV per atom and 147 volumes by 2.2% on average."}, "notes": ["A learned potential took the relaxation's first steps, and DFT finished it. No distortion of lower symmetry was looked for, except any that an order of spins or orbitals brings, so the crystal may be unstable against one.", "The hull is built from a list of measured and predicted phases of these elements, in the same method. Most of those were relaxed by a learned potential and then loosely by DFT, which in a few left the potential's cell as it was.", "In our tests the cohesive energies of 22 transition metals missed by 0.4 eV per atom on average, and a compound carries its elements' errors in proportion.", "In our tests the cohesive energies of Th to Cm missed by up to 1 eV per atom.", "Few compounds of Pa have been made, so a missing competing phase is likelier than usual.", "Protactinium has no stable isotope, so this crystal is radioactive."], "caution": "Some of these results are doubtful; see the notes after them.", "structure": {"cell": {"a": 3.99, "c": 3.917}, "sites": [["Pa", "1a", 0, 0, 0], ["Ni", "1d", "1/3", "2/3", 0.5], ["As", "1f", "2/3", "1/3", 0.5]], "relaxed_in": "r²SCAN", "before_relaxation": {"source": "a calculated one from the Open Quantum Materials Database", "space_group": "P-6m2", "cell": {"a": 4.033, "c": 3.883}, "sites": [["Pa", "1a", 0, 0, 0], ["Ni", "1d", "1/3", "2/3", 0.5], ["As", "1f", "2/3", "1/3", 0.5]]}}, "values": {"formation_energy_eV_per_atom": -0.923, "energy_above_hull_meV_per_atom": 0, "cohesive_energy_eV_per_atom": 5.56, "band_gap_eV": 0.0, "states_at_fermi_level_per_eV_per_atom": 0.19, "unenhanced_sommerfeld_coefficient_mJ_per_K2_per_mol_of_atoms": 0.44, "density_g_per_cm3": 11.21, "volume_Å3_per_atom": 18.01, "magnetic_order": "none", "formation_energy_with_spin_orbit_eV_per_atom": -0.947, "band_gap_with_spin_orbit_eV": 0.0, "states_at_fermi_level_with_spin_orbit_per_eV_per_atom": null, "dimensions_of_bonding": 3, "is_polar": false, "nearest_neighbours_Å": {"Ni–As": 2.3, "Pa–As": 3.02}, "neighbours": {"Pa": "6 As at 3.02 Å and 6 Ni at 3.02 Å [PaAs₆ trigonal prism]", "Ni": "3 As at 2.30 Å and 6 Pa at 3.02 Å [NiAs₃ trigonal plane]", "As": "3 Ni at 2.30 Å and 6 Pa at 3.02 Å"}, "shortest_distances_of_other_pairs_Å": {"Pa–Pa": 3.92, "Ni–Ni": 3.92}, "lowest_mixture_of_other_formulas": [{"formula": "Pa2NiAs2", "space_group": "P6_3/mmc", "share_of_atoms": 0.5, "formation_energy_eV_per_atom": -1.027, "structure_is_by_analogy": true}, {"formula": "Pa3Ni3As4", "space_group": "I-43d", "share_of_atoms": 0.333, "formation_energy_eV_per_atom": -0.922, "structure_is_from": "Alexandria"}, {"formula": "PaNi4", "space_group": "C2/m", "share_of_atoms": 0.167, "formation_energy_eV_per_atom": -0.403, "structure_is_by_analogy": true}], "energy_above_that_mixture_meV_per_atom": -35}, "notes_on_the_results": {"notes": ["The values with spin–orbit coupling rest on a further run, with no atom moved. All the others leave it out. With Pa to Cm we haven't tested the coupling's effect on the formation energy against measurement, and it can differ much between functionals and between programs. The states vary steeply with energy near the Fermi level, so their average can be far from the density at that level itself.", "The states at the Fermi level are averaged over about 0.1 eV. Its bands overlap so little that this average may be what gives it most of them, so they and the Sommerfeld coefficient are only rough.", "Through its 6 As, Pa shares faces with 2 Pa, edges with 6 Pa and 6 Ni, and corners with 12 Pa (Pa–As–Pa 135°) and 6 Ni. Through its 3 As, Ni shares edges with 6 Pa, and corners with 6 Pa and 6 Ni (Ni–As–Ni 120°).", "The formation energy is relative to tetragonal Pa, ferromagnetic fcc Ni and black As (not its usual form).", "Another structure of this formula, one built by analogy with a form of UNiAs, in space group P6_3/mmc, lies 4 meV per atom above the crystal, which counts as a tie, and has nearly the same volume.", "The relaxed crystal is itself among the listed phases, one from OQMD.", "No lower state came from starting with parallel or opposed spins.", "Any gap is under 0.05 eV, as the valence and conduction bands touch or nearly do. DFT can miss strong correlation in the 5f bands of protactinium, so the real states at the Fermi level may be quite different.", "With spin–orbit coupling it has no gap, as the valence and conduction bands touch. Without it there is none, as they touch.", "Its bands, in r²SCAN, touch or overlap only slightly, and that functional can close a real gap."]}, "run_times": {"relaxation_and_ground_state": ["The learned potential PET-OMat, first guess at the structure, which DFT may not use (3 atoms): 7 s on 4 vCPUs (Intel Xeon).", "r²SCAN single point, 12 runs: from 7 s (3 atoms, 10×10×10 k-mesh) to 4.2 min (6 atoms, 500 k-points, spin-polarised, light settings) on 4 vCPUs, summing to 11 min.", "r²SCAN relaxation, 2 runs (3 atoms): 31 s (810 k-points, 5 steps) and 71 s (17×17×17 k-mesh, 4 steps) on 4 vCPUs (AMD EPYC).", "r²SCAN single point with band energies, 3 runs (3 atoms, 10×10×10 k-mesh): from 9 s (bands at 24 k-points) to 38 s (bands at 990 k-points) on 4 vCPUs (Intel Xeon), summing to 85 s.", "r²SCAN single point with density of states (3 atoms, 15×15×15 k-mesh): 2.0 min on 4 vCPUs (AMD EPYC 7R43).", "r²SCAN+SOC single point with density of states (3 atoms, 15×15×15 k-mesh): 2.0 min on 4 vCPUs (AMD EPYC 9R45).", "r²SCAN+SOC single point with band energies (3 atoms, 15×15×15 k-mesh, bands at 12 k-points): 2.3 min on 4 vCPUs (Intel Xeon 6975P-C).", "Together these used 84 vCPU-minutes."]}}